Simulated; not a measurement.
{"formula": "YMg5Pd6", "space_group": "P2/m", "property": "electric field gradients and quadrupole couplings", "method": {"name": "r²SCAN", "program": "our DFT code", "known_error": "In our tests on 74 crystals, 83 quadrupole couplings of various elements lay typically 10% from the measured ones, and within 25% four times in five, though small ones can be far off."}, "notes": ["The gradients are for atoms at rest. Vzz is the tensor's principal value of largest size. A coupling is the size of eQVzz/h, for the isotope's tabulated quadrupole moment Q (Stone, IAEA, INDC(NDS)-0833, 2021). A site's number counts its element's sites in the structure's order."], "caution": "Some of these results are doubtful; see the notes after them.", "structure": {"cell": {"a": 4.547, "b": 6.491, "c": 7.185, "beta": 108.17}, "sites": [["Y", "1a", 0, 0, 0], ["Mg", "1b", 0, 0.5, 0], ["Mg", "2m", 0.3279, 0, 0.6549], ["Mg", "2n", 0.3348, 0.5, 0.6692], ["Pd", "2j", 0.5, 0.2633, 0], ["Pd", "4o", 0.1693, 0.2597, 0.3391]], "relaxed_in": "r²SCAN", "starting_structure": "a calculated one from the Alexandria database"}, "values": {"sites": {"Y": {"Vzz_1e21_V_per_m2": null}, "Mg1": {"Vzz_1e21_V_per_m2": 0.26, "asymmetry": 0.66, "Vzz_axis": "along b", "isotope": "25Mg", "quadrupole_coupling_size_MHz": 1.24, "highest_NQR_line_MHz": 0.346}, "Mg2": {"Vzz_1e21_V_per_m2": -0.16, "asymmetry": 0.31, "Vzz_axis": "along b", "isotope": "25Mg", "quadrupole_coupling_size_MHz": 0.762, "highest_NQR_line_MHz": 0.225}, "Mg3": {"Vzz_1e21_V_per_m2": 0.07, "asymmetry": 0.32, "Vzz_axis": "at 35° to its shortest bond (to Pd)", "isotope": "25Mg", "quadrupole_coupling_size_MHz": 0.332, "highest_NQR_line_MHz": 0.098}, "Pd1": {"Vzz_1e21_V_per_m2": -5.06, "asymmetry": 0.79, "isotope": "105Pd", "quadrupole_coupling_size_MHz": 80.8, "highest_NQR_line_MHz": 22.1}, "Pd2": {"Vzz_1e21_V_per_m2": 4.3, "asymmetry": 0.17, "isotope": "105Pd", "quadrupole_coupling_size_MHz": 68.7, "highest_NQR_line_MHz": 20.5}}}, "ground_state": {"method": "r²SCAN", "program": "our DFT code", "energy_above_hull_meV_per_atom": 24, "magnetic_order": "none"}, "notes_on_the_results": {"notes": ["In 10²¹ V/m², Vzz comes out as −0.64 (asymmetry 0.93) at Y. That isn't given as a value, since it changes much with the k-points.", "At Mg1, a coarser mesh of k-points changes the gradient by 14%.", "At Mg2, a coarser mesh of k-points changes the gradient by 15%.", "At Mg3, a coarser mesh of k-points changes the gradient by 32%.", "The gradient at Pd1 and Pd2 is what is left of large parts that cancel. In our repeats of gradients over 0.3 × 10²¹ V/m² that passed our other checks, our DFT code's and VASP's sizes differed by over a quarter at 3 of 36 sites of Pd and 12 of 55 of Pt.", "At Pd1 and Pd2, a coarser mesh of k-points may change the gradient by up to a quarter, or by 0.04 × 10²¹ V/m² where it is small.", "Where the asymmetry is near 1, Vzz's sign and axis say little.", "The remaining notes are on the crystal's structure and ground state.", "The crystal's structure is within 0.1 Å of space group Cmmm."]}, "run_times": {"this_property": ["Our DFT code, r²SCAN single point with electric field gradients, 2 runs (12 atoms): 15 s (440 k-points) and 23 s (980 k-points) on 16 vCPUs (AMD EPYC)."]}}